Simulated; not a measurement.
{"formula": "Na3Sc2MoO6", "space_group": "C2/m", "property": "magnetic ground state among collinear orders", "method": {"name": "r²SCAN+U (U = 2.7 eV on Mo)", "program": "dft", "known_error": "On oxides and halides with a U in our tests, it told rightly whether a magnet has a net moment or is an antiferromagnet in 158 of 184, missed measured ordered moments by 0.3 μB on average, and gave an order to 10 of 11 that really have none. Its competing phases and elements may have used any of our builds. Put on one zero, their energies agreed within 0.13 meV per atom in nine of ten, but about one magnetic run in fifty ended in another state."}, "notes": ["The moments are spins alone, and a site's is that within a sphere whose radius is about 0.4 of its atom's shortest bond. That holds only a third to three quarters of a 4d or 5d ion's spin.", "A label such as O1 counts that element's sites, in the structure's order.", "The gap in r²SCAN+U may be too narrow, but a U on Mo or W can also open a gap in a crystal that is really a metal."], "caution": "Some of these results are doubtful; see the notes after them.", "structure": {"cell": {"a": 5.473, "b": 9.48, "c": 5.694, "beta": 108.68}, "sites": [["Na", "2a", 0, 0, 0], ["Na", "4g", 0, 0.3347, 0], ["Sc", "4h", 0, 0.1668, 0.5], ["Mo", "2d", 0, 0.5, 0.5], ["O", "4i", 0.2308, 0, 0.7075], ["O", "8j", 0.2383, 0.3308, 0.7073]], "relaxed_in": "r²SCAN+U (U = 2.7 eV on Mo)", "starting_structure": "a calculated one from the Alexandria database"}, "values": {"magnetic_order": "antiferromagnetic", "kind_of_order_is_decided_in_this_method": true, "net_moment_μB_per_formula_unit": 0.0, "site_moments_μB": {"Mo": [1.76, -1.76], "O1": [0.04, -0.04], "O2": [0.04, -0.04]}, "list_of_orders": [{"order": "the ground state's order (spins opposed in none of the Mo–Mo pairs at 5.47 Å, all at 5.69 Å and all at 6.51 Å)", "energy_meV_per_magnetic_atom": -1.0}, {"order": "spins opposed in 2/3 of the Mo–Mo pairs at 5.47 Å, all at 5.69 Å and all at 6.51 Å", "energy_meV_per_magnetic_atom": -0.4}, {"order": "spins opposed in 2/3 of the Mo–Mo pairs at 5.47 Å, all at 5.69 Å and none at 6.51 Å", "energy_meV_per_magnetic_atom": -0.1}, {"order": "spins opposed in 2/3 of the Mo–Mo pairs at 5.47 Å, none at 5.69 Å and all at 6.51 Å", "energy_meV_per_magnetic_atom": 0.0}, {"order": "parallel spins", "energy_meV_per_magnetic_atom": 0}]}, "ground_state": {"method": "r²SCAN+U", "program": "dft", "energy_above_hull_meV_per_atom": 0}, "notes_on_the_results": {"notes": ["By their coarse meshes of k-points, the list's energies can be several meV off.", "Spins are parallel out to 5.47 Å, and opposed in all of the Mo–Mo pairs at 5.69 Å and in all at 6.51 Å. The spins form alternating (001) layers, 5.4 Å apart.", "This is the lowest state found from seven collinear starts. The list's distances and energies, per Mo, are from rougher runs with fewer k-points, on the structure relaxed from parallel spins. With the full k-points, and relaxed only where that promised a gain, this state lies 1.0 meV per Mo below parallel spins. Relaxing this order promised next to no gain, so its structure is the one to which the parallel start relaxed. The list leaves out further states, from +0.2 up."]}}